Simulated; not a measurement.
{"material": "amorphous Si₀.₇La₀.₃O₁.₈₅ on GaN", "family": "amorphous insulators on GaN and silicon carbide", "design": {"channel": "GaN", "host": "Si", "guest": "La", "share": 0.3, "nitrogen": 0}, "what": "one periodic stack of amorphous Si₀.₇La₀.₃O₁.₈₅ and GaN(0001), with two interfaces", "formula": "Ga120La12H18N120O83Si28", "method": "Quenched from the melt with the learned potential PET-MAD, and partly relaxed in r²SCAN with the channel's inner planes held. The barriers use this stack's line-up, HSE06 edges for the channel, and dielectric-dependent PBE0 edges for the vibrating glass. The channel is two mirrored halves, whose backs are capped with hydrogen and face each other across a gap.", "check_against_measurements": {"summary": "Barriers for holes were compared with 18 photoemission values from three groups, mostly of simple oxides on GaN. A change of insulator within one group's values was 0.63 eV off, against 1.03 eV for predicting no change, but among the metal oxides alone it was hardly better than predicting no change. Barriers for electrons failed the same check (1.6 eV off, no better than no change), and oxynitrides, the interface's own dipole and the other properties are unchecked.", "properties": {"barrier for holes": {"bar": "missed, with an error in a change of 0.63 eV, where 0.5 was allowed and predicting no change gives 1.03", "least_change_taken_as_resolved": "0.65 eV"}}, "failed": {"barrier for electrons": "an error in a change of 1.63 eV, against a bar of 0.50 and 1.60 for predicting no change"}}, "known_limit": "Against 12 measured cases on GaN and SiC, ten of this method's conduction edges were within about 0.8 eV, as often high as low. MgO's was about 3 eV too low, and that of an oxide of Al and Ti 1.5 eV too high. So a change in the barrier for electrons between insulators was no better than predicting none.", "caveats": ["By our own rule, a cell is partly crystallised if its cations' strongest Bragg peak is over half a perfect crystal's. Glassy ones have 0.15 to 0.4 of it, and some lie between.", "The hybrid's gaps of these glasses can miss those of real films by about 2 eV either way. Silica's is 9.9 eV against a measured 8.9 (Afanas'ev and Stesmans, 2000), and MgO's barriers on GaN are 2.3 eV for holes and 0.1 for electrons, against a measured 1.2 and 2.8 (Supardan and colleagues, 2019)."], "against_photoemission": "This very pair wasn't compared. In the check's SiO₂ on GaN, the barrier for holes is within 0.1 eV of the median of 2 series of measurements (whose values span 1.2 eV). This design may miss by another amount.", "quench_ps": 13.8, "partly_crystallised": false, "strongest_bragg_peak_of_the_cations": 0.193, "barriers_ev": {"electrons": 2.784, "holes": 1.965}, "r2scan_gap_at_one_k_point_ev": 2.379, "largest_force_left_ev_angstrom": 0.122, "structure_from_learned_potential": {"lattice_angstrom": [[9.567, 5.524, 0.0], [-9.567, 5.524, 0.0], [0.0, 0.0, 47.088]], "sites_fractional": [["Ga", 0.0008, 0.5081, 0.5954], ["Ga", 0.1698, 0.8363, 0.5908], ["Ga", 0.002, 0.9993, 0.5936], ["Ga", 0.173, 0.3368, 0.5934], ["Ga", 0.3297, 0.6716, 0.5957], ["Ga", 0.3386, 0.1662, 0.5945], ["Ga", 0.5018, 0.5034, 0.595], ["Ga", 0.6668, 0.8343, 0.5969], ["Ga", 0.5057, 0.0011, 0.5987], ["Ga", 0.6705, 0.3365, 0.5991], ["Ga", 0.8334, 0.6685, 0.5975], ["Ga", 0.8454, 0.17, 0.5956], ["N", 0.1662, 0.6691, 0.5797], ["N", 0.3423, 0.0016, 0.5814], ["N", 0.1697, 0.1675, 0.5815], ["N", 0.3348, 0.5057, 0.5823], ["N", 0.501, 0.8348, 0.583], ["N", 0.5026, 0.3354, 0.5829], ["N", 0.6664, 0.6693, 0.5823], ["N", 0.8348, 0.9979, 0.5822], ["N", 0.6739, 0.1684, 0.5845], ["N", 0.8311, 0.5018, 0.5827], ["N", 0.0004, 0.8342, 0.5813], ["N", 0.0068, 0.3421, 0.5823], ["Ga", 0.1665, 0.666, 0.5394], ["Ga", 0.3359, 0.0005, 0.5401], ["Ga", 0.1672, 0.1666, 0.54], ["Ga", 0.334, 0.5015, 0.5405], ["Ga", 0.5003, 0.834, 0.5414], ["Ga", 0.5014, 0.334, 0.5411], ["Ga", 0.667, 0.6676, 0.541], ["Ga", 0.8326, 0.9991, 0.5405], ["Ga", 0.6671, 0.167, 0.542], ["Ga", 0.8324, 0.5001, 0.5413], ["Ga", 0.9987, 0.8325, 0.54], ["Ga", 0.0006, 0.335, 0.5405], ["N", 0.0, 0.5, 0.5271], ["N", 0.1667, 0.8333, 0.5271], ["N", 0.0, 0.0, 0.5271], ["N", 0.1667, 0.3333, 0.5271], ["N", 0.3333, 0.6667, 0.5271], ["N", 0.3333, 0.1667, 0.5271], ["N", 0.5, 0.5, 0.5271], ["N", 0.6667, 0.8333, 0.5271], ["N", 0.5, 0.0, 0.5271], ["N", 0.6667, 0.3333, 0.5271], ["N", 0.8333, 0.6667, 0.5271], ["N", 0.8333, 0.1667, 0.5271], ["Ga", 0.0, 0.5, 0.4855], ["Ga", 0.1667, 0.8333, 0.4855], ["Ga", 0.0, 0.0, 0.4855], ["Ga", 0.1667, 0.3333, 0.4855], ["Ga", 0.3333, 0.6667, 0.4855], ["Ga", 0.3333, 0.1667, 0.4855], ["Ga", 0.5, 0.5, 0.4855], ["Ga", 0.6667, 0.8333, 0.4855], ["Ga", 0.5, 0.0, 0.4855], ["Ga", 0.6667, 0.3333, 0.4855], ["Ga", 0.8333, 0.6667, 0.4855], ["Ga", 0.8333, 0.1667, 0.4855], ["N", 0.1667, 0.6667, 0.4719], ["N", 0.3333, 1.0, 0.4719], ["N", 0.1667, 0.1667, 0.4719], ["N", 0.3333, 0.5, 0.4719], ["N", 0.5, 0.8333, 0.4719], ["N", 0.5, 0.3333, 0.4719], ["N", 0.6667, 0.6667, 0.4719], ["N", 0.8333, 1.0, 0.4719], ["N", 0.6667, 0.1667, 0.4719], ["N", 0.8333, 0.5, 0.4719], ["N", 0.0, 0.8333, 0.4719], ["N", 1.0, 0.3333, 0.4719], ["Ga", 0.1667, 0.6667, 0.4304], ["Ga", 0.3333, 1.0, 0.4304], ["Ga", 0.1667, 0.1667, 0.4304], ["Ga", 0.3333, 0.5, 0.4304], ["Ga", 0.5, 0.8333, 0.4304], ["Ga", 0.5, 0.3333, 0.4304], ["Ga", 0.6667, 0.6667, 0.4304], ["Ga", 0.8333, 1.0, 0.4304], ["Ga", 0.6667, 0.1667, 0.4304], ["Ga", 0.8333, 0.5, 0.4304], ["Ga", 0.0, 0.8333, 0.4304], ["Ga", 1.0, 0.3333, 0.4304], ["N", 0.0, 0.5, 0.4168], ["N", 0.1667, 0.8333, 0.4168], ["N", 0.0, 0.0, 0.4168], ["N", 0.1667, 0.3333, 0.4168], ["N", 0.3333, 0.6667, 0.4168], ["N", 0.3333, 0.1667, 0.4168], ["N", 0.5, 0.5, 0.4168], ["N", 0.6667, 0.8333, 0.4168], ["N", 0.5, 0.0, 0.4168], ["N", 0.6667, 0.3333, 0.4168], ["N", 0.8333, 0.6667, 0.4168], ["N", 0.8333, 0.1667, 0.4168], ["Ga", 0.0, 0.5, 0.3752], ["Ga", 0.1667, 0.8333, 0.3752], ["Ga", 0.0, 0.0, 0.3752], ["Ga", 0.1667, 0.3333, 0.3752], ["Ga", 0.3333, 0.6667, 0.3752], ["Ga", 0.3333, 0.1667, 0.3752], ["Ga", 0.5, 0.5, 0.3752], ["Ga", 0.6667, 0.8333, 0.3752], ["Ga", 0.5, 0.0, 0.3752], ["Ga", 0.6667, 0.3333, 0.3752], ["Ga", 0.8333, 0.6667, 0.3752], ["Ga", 0.8333, 0.1667, 0.3752], ["N", 0.1667, 0.6667, 0.3616], ["N", 0.3333, 1.0, 0.3616], ["N", 0.1667, 0.1667, 0.3616], ["N", 0.3333, 0.5, 0.3616], ["N", 0.5, 0.8333, 0.3616], ["N", 0.5, 0.3333, 0.3616], ["N", 0.6667, 0.6667, 0.3616], ["N", 0.8333, 1.0, 0.3616], ["N", 0.6667, 0.1667, 0.3616], ["N", 0.8333, 0.5, 0.3616], ["N", 0.0, 0.8333, 0.3616], ["N", 1.0, 0.3333, 0.3616], ["H", 0.3333, 1.0, 0.34], ["H", 0.1667, 0.1667, 0.34], ["H", 0.3333, 0.5, 0.34], ["H", 0.5, 0.8333, 0.34], ["H", 0.6667, 0.6667, 0.34], ["H", 0.6667, 0.1667, 0.34], ["H", 0.8333, 0.5, 0.34], ["H", 0.0, 0.8333, 0.34], ["H", 1.0, 0.3333, 0.34], ["Ga", 0.9987, 0.4968, 0.0018], ["Ga", 0.1671, 0.8312, 0.9991], ["Ga", 0.0005, 0.9992, 0.9981], ["Ga", 0.1659, 0.3296, 1.0], ["Ga", 0.3343, 0.6628, 0.0019], ["Ga", 0.3358, 0.165, 0.9979], ["Ga", 0.4961, 0.4936, 0.0016], ["Ga", 0.6675, 0.8285, 0.0037], ["Ga", 0.5042, 0.9964, 0.0012], ["Ga", 0.6657, 0.3317, 0.0024], ["Ga", 0.8328, 0.6659, 0.0004], ["Ga", 0.8333, 0.1658, 0.9999], ["N", 0.1672, 0.6646, 0.0131], ["N", 0.335, 0.9975, 0.0123], ["N", 0.1687, 0.1634, 0.0126], ["N", 0.3326, 0.497, 0.0145], ["N", 0.4998, 0.8277, 0.0154], ["N", 0.4977, 0.3289, 0.0141], ["N", 0.6653, 0.6614, 0.015], ["N", 0.8329, 0.9989, 0.0132], ["N", 0.6663, 0.1638, 0.0146], ["N", 0.8346, 0.5021, 0.0145], ["N", 0.001, 0.8323, 0.0128], ["N", 0.0002, 0.3307, 0.0145], ["Ga", 0.1667, 0.6667, 0.0551], ["Ga", 0.3335, 0.0001, 0.0544], ["Ga", 0.1672, 0.1661, 0.0543], ["Ga", 0.3331, 0.4994, 0.0556], ["Ga", 0.4998, 0.8327, 0.0562], ["Ga", 0.4991, 0.3321, 0.0553], ["Ga", 0.6666, 0.6655, 0.0559], ["Ga", 0.8343, 0.0009, 0.055], ["Ga", 0.6671, 0.1661, 0.0555], ["Ga", 0.8337, 0.5008, 0.0556], ["Ga", 0.0002, 0.8335, 0.0545], ["Ga", 0.0002, 0.3328, 0.0554], ["N", 0.0, 0.5, 0.0687], ["N", 0.1667, 0.8333, 0.0687], ["N", 0.0, 0.0, 0.0687], ["N", 0.1667, 0.3333, 0.0687], ["N", 0.3333, 0.6667, 0.0687], ["N", 0.3333, 0.1667, 0.0687], ["N", 0.5, 0.5, 0.0687], ["N", 0.6667, 0.8333, 0.0687], ["N", 0.5, 0.0, 0.0687], ["N", 0.6667, 0.3333, 0.0687], ["N", 0.8333, 0.6667, 0.0687], ["N", 0.8333, 0.1667, 0.0687], ["Ga", 0.0, 0.5, 0.1103], ["Ga", 0.1667, 0.8333, 0.1103], ["Ga", 0.0, 0.0, 0.1103], ["Ga", 0.1667, 0.3333, 0.1103], ["Ga", 0.3333, 0.6667, 0.1103], ["Ga", 0.3333, 0.1667, 0.1103], ["Ga", 0.5, 0.5, 0.1103], ["Ga", 0.6667, 0.8333, 0.1103], ["Ga", 0.5, 0.0, 0.1103], ["Ga", 0.6667, 0.3333, 0.1103], ["Ga", 0.8333, 0.6667, 0.1103], ["Ga", 0.8333, 0.1667, 0.1103], ["N", 0.1667, 0.6667, 0.1239], ["N", 0.3333, 1.0, 0.1239], ["N", 0.1667, 0.1667, 0.1239], ["N", 0.3333, 0.5, 0.1239], ["N", 0.5, 0.8333, 0.1239], ["N", 0.5, 0.3333, 0.1239], ["N", 0.6667, 0.6667, 0.1239], ["N", 0.8333, 1.0, 0.1239], ["N", 0.6667, 0.1667, 0.1239], ["N", 0.8333, 0.5, 0.1239], ["N", 0.0, 0.8333, 0.1239], ["N", 1.0, 0.3333, 0.1239], ["Ga", 0.1667, 0.6667, 0.1655], ["Ga", 0.3333, 1.0, 0.1655], ["Ga", 0.1667, 0.1667, 0.1655], ["Ga", 0.3333, 0.5, 0.1655], ["Ga", 0.5, 0.8333, 0.1655], ["Ga", 0.5, 0.3333, 0.1655], ["Ga", 0.6667, 0.6667, 0.1655], ["Ga", 0.8333, 1.0, 0.1655], ["Ga", 0.6667, 0.1667, 0.1655], ["Ga", 0.8333, 0.5, 0.1655], ["Ga", 0.0, 0.8333, 0.1655], ["Ga", 1.0, 0.3333, 0.1655], ["N", 0.0, 0.5, 0.1791], ["N", 0.1667, 0.8333, 0.1791], ["N", 0.0, 0.0, 0.1791], ["N", 0.1667, 0.3333, 0.1791], ["N", 0.3333, 0.6667, 0.1791], ["N", 0.3333, 0.1667, 0.1791], ["N", 0.5, 0.5, 0.1791], ["N", 0.6667, 0.8333, 0.1791], ["N", 0.5, 0.0, 0.1791], ["N", 0.6667, 0.3333, 0.1791], ["N", 0.8333, 0.6667, 0.1791], ["N", 0.8333, 0.1667, 0.1791], ["Ga", 0.0, 0.5, 0.2206], ["Ga", 0.1667, 0.8333, 0.2206], ["Ga", 0.0, 0.0, 0.2206], ["Ga", 0.1667, 0.3333, 0.2206], ["Ga", 0.3333, 0.6667, 0.2206], ["Ga", 0.3333, 0.1667, 0.2206], ["Ga", 0.5, 0.5, 0.2206], ["Ga", 0.6667, 0.8333, 0.2206], ["Ga", 0.5, 0.0, 0.2206], ["Ga", 0.6667, 0.3333, 0.2206], ["Ga", 0.8333, 0.6667, 0.2206], ["Ga", 0.8333, 0.1667, 0.2206], ["N", 0.1667, 0.6667, 0.2342], ["N", 0.3333, 1.0, 0.2342], ["N", 0.1667, 0.1667, 0.2342], ["N", 0.3333, 0.5, 0.2342], ["N", 0.5, 0.8333, 0.2342], ["N", 0.5, 0.3333, 0.2342], ["N", 0.6667, 0.6667, 0.2342], ["N", 0.8333, 1.0, 0.2342], ["N", 0.6667, 0.1667, 0.2342], ["N", 0.8333, 0.5, 0.2342], ["N", 0.0, 0.8333, 0.2342], ["N", 1.0, 0.3333, 0.2342], ["H", 0.3333, 1.0, 0.2559], ["H", 0.1667, 0.1667, 0.2559], ["H", 0.3333, 0.5, 0.2559], ["H", 0.5, 0.8333, 0.2559], ["H", 0.6667, 0.6667, 0.2559], ["H", 0.6667, 0.1667, 0.2559], ["H", 0.8333, 0.5, 0.2559], ["H", 0.0, 0.8333, 0.2559], ["H", 1.0, 0.3333, 0.2559], ["O", 0.4518, 0.0723, 0.847], ["O", 0.5098, 0.501, 0.9623], ["O", 0.2575, 0.9323, 0.7489], ["Si", 0.7947, 0.0038, 0.8113], ["La", 0.8987, 0.886, 0.9225], ["Si", 0.5077, 0.8184, 0.9514], ["O", 0.2637, 0.826, 0.8621], ["O", 0.7576, 0.5432, 0.7539], ["Si", 0.8472, 0.5421, 0.7245], ["O", 0.2907, 0.6915, 0.6328], ["O", 0.5475, 0.2707, 0.915], ["O", 0.2834, 0.1776, 0.8263], ["La", 0.3538, 0.3394, 0.724], ["La", 0.1834, 0.0129, 0.8609], ["O", 0.1813, 0.3935, 0.8341], ["O", 0.2617, 0.4456, 0.8888], ["O", 0.5178, 0.995, 0.6388], ["Si", 0.0429, 0.2092, 0.7142], ["O", 0.4683, 0.7622, 0.7697], ["O", 0.5369, 0.9628, 0.9644], ["O", 0.6598, 0.2834, 0.8146], ["O", 0.3027, 0.1914, 0.903], ["O", 0.0581, 0.0285, 0.6358], ["O", 0.8293, 0.899, 0.6956], ["Si", 0.4165, 0.9097, 0.847], ["O", 0.7419, 0.6317, 0.8062], ["O", 0.3595, 0.6846, 0.9611], ["La", 0.4624, 0.426, 0.8913], ["La", 0.1288, 0.6983, 0.7794], ["La", 0.0527, 0.8796, 0.7164], ["O", 0.012, 0.6215, 0.7352], ["O", 0.7686, 0.3773, 0.717], ["O", 0.4296, 0.3307, 0.6754], ["Si", 0.1964, 0.8556, 0.9281], ["O", 0.977, 0.4784, 0.9618], ["O", 0.1817, 0.3617, 0.9623], ["Si", 0.673, 0.2483, 0.9024], ["Si", 0.0174, 0.9238, 0.7961], ["La", 0.6915, 0.6831, 0.6689], ["O", 0.8224, 0.705, 0.6342], ["O", 0.1603, 0.8145, 0.9604], ["O", 0.9799, 0.9958, 0.9603], ["Si", 0.2684, 0.2006, 0.7934], ["Si", 0.777, 0.6712, 0.7739], ["La", 0.2761, 0.6205, 0.7042], ["O", 0.6348, 0.8977, 0.7287], ["O", 0.1986, 0.5397, 0.7862], ["O", 0.6414, 0.8641, 0.8143], ["O", 0.5254, 0.8223, 0.9171], ["O", 0.8222, 0.3456, 0.9177], ["O", 0.3282, 0.1218, 0.6328], ["O", 0.6965, 0.273, 0.8686], ["O", 0.5414, 0.0977, 0.7604], ["Si", 0.1898, 0.9952, 0.6464], ["Si", 0.5744, 0.9065, 0.6572], ["O", 0.3617, 0.1756, 0.9593], ["O", 0.8248, 0.0874, 0.8416], ["Si", 0.9047, 0.1018, 0.8706], ["O", 0.3124, 0.4724, 0.679], ["O", 0.2107, 0.3057, 0.6352], ["O", 0.9971, 0.0303, 0.8753], ["O", 0.3763, 0.2006, 0.7697], ["Si", 0.6113, 0.9526, 0.8959], ["Si", 0.1395, 0.4089, 0.8659], ["O", 0.8983, 0.9391, 0.8127], ["Si", 0.7588, 0.9883, 0.706], ["Si", 0.2683, 0.4736, 0.8051], ["Si", 0.3994, 0.0864, 0.749], ["La", 0.5805, 0.2227, 0.6764], ["O", 0.4203, 0.6054, 0.8164], ["O", 0.7776, 0.0031, 0.894], ["O", 0.66, 0.8551, 0.6362], ["O", 0.6945, 0.7451, 0.7616], ["O", 0.395, 0.8345, 0.8166], ["O", 0.5337, 0.9014, 0.8657], ["Si", 0.644, 0.6339, 0.9497], ["Si", 0.4857, 0.7636, 0.8037], ["O", 0.0968, 0.8924, 0.9099], ["O", 0.6954, 0.3397, 0.9645], ["O", 0.4262, 0.1684, 0.7188], ["O", 0.1562, 0.7043, 0.6791], ["O", 0.6624, 0.3287, 0.6372], ["O", 0.1165, 0.0758, 0.7825], ["Si", 0.1276, 0.6896, 0.8772], ["O", 0.81, 0.1069, 0.7867], ["O", 0.1222, 0.128, 0.7253], ["O", 0.3513, 0.9911, 0.9223], ["O", 0.1389, 0.3694, 0.7237], ["O", 0.6873, 0.0325, 0.6798], ["O", 0.5347, 0.3561, 0.8537], ["O", 0.8751, 0.1351, 0.7216], ["O", 0.8412, 0.203, 0.9616], ["Si", 0.5694, 0.7504, 0.7454], ["O", 0.9982, 0.2697, 0.8774], ["O", 0.9455, 0.8038, 0.7705], ["O", 0.0151, 0.5591, 0.6327], ["O", 0.8381, 0.6495, 0.7024], ["O", 0.1884, 0.9871, 0.6794], ["O", 0.108, 0.5385, 0.8683], ["La", 0.8278, 0.5319, 0.8343], ["O", 0.2883, 0.357, 0.7876], ["Si", 0.3623, 0.4028, 0.6557], ["Si", 0.384, 0.1524, 0.9269], ["La", 0.1695, 0.4936, 0.9333], ["O", 0.9923, 0.6942, 0.8687], ["O", 0.1592, 0.8427, 0.6321], ["Si", 0.0536, 0.174, 0.6466], ["O", 0.4813, 0.7786, 0.6778], ["O", 0.0965, 0.8678, 0.8162], ["O", 0.18, 0.7143, 0.9109], ["O", 0.0481, 0.1942, 0.6794], ["O", 0.6485, 0.637, 0.9157], ["O", 0.7987, 0.6777, 0.9615], ["O", 0.6333, 0.7817, 0.9617], ["La", 0.7595, 0.2686, 0.7689], ["Si", 0.575, 0.2407, 0.8434], ["O", 0.4818, 0.5094, 0.6341], ["Si", 0.8295, 0.3375, 0.9527], ["Si", 0.1533, 0.6902, 0.6456], ["O", 0.6134, 0.0863, 0.9086], ["O", 0.9342, 0.5155, 0.7981], ["O", 0.9307, 0.1749, 0.63], ["O", 0.4759, 0.6099, 0.7276]]}, "structure_after_r2scan": {"lattice_angstrom": [[9.567, 5.524, 0.0], [-9.567, 5.524, 0.0], [0.0, 0.0, 47.088]], "sites_fractional": [["Ga", 0.9998, 0.5079, 0.5954], ["Ga", 0.1691, 0.8364, 0.591], ["Ga", 0.001, 0.9993, 0.5938], ["Ga", 0.172, 0.3364, 0.5936], ["Ga", 0.3288, 0.6714, 0.5957], ["Ga", 0.3375, 0.1662, 0.5946], ["Ga", 0.5011, 0.5037, 0.5952], ["Ga", 0.6662, 0.8346, 0.5969], ["Ga", 0.5046, 0.0008, 0.5986], ["Ga", 0.6692, 0.3359, 0.5992], ["Ga", 0.8323, 0.6687, 0.5978], ["Ga", 0.8442, 0.17, 0.5956], ["N", 0.1653, 0.6694, 0.5797], ["N", 0.3414, 0.0015, 0.5814], ["N", 0.1687, 0.1675, 0.5814], ["N", 0.3337, 0.5053, 0.5823], ["N", 0.5001, 0.8347, 0.5828], ["N", 0.5014, 0.3354, 0.5829], ["N", 0.6655, 0.6694, 0.5823], ["N", 0.8344, 0.9983, 0.5821], ["N", 0.673, 0.168, 0.5844], ["N", 0.8303, 0.5019, 0.5827], ["N", 0.0001, 0.8347, 0.5814], ["N", 0.0063, 0.3421, 0.5823], ["Ga", 0.1664, 0.6661, 0.5395], ["Ga", 0.3358, 0.0005, 0.5403], ["Ga", 0.1671, 0.1666, 0.5401], ["Ga", 0.3339, 0.5015, 0.5407], ["Ga", 0.5001, 0.8341, 0.5414], ["Ga", 0.5012, 0.3341, 0.5413], ["Ga", 0.6669, 0.6675, 0.5412], ["Ga", 0.8326, 0.9992, 0.5406], ["Ga", 0.6671, 0.1669, 0.5421], ["Ga", 0.8322, 0.5002, 0.5415], ["Ga", 0.9986, 0.8325, 0.5402], ["Ga", 0.0006, 0.3351, 0.5407], ["N", 0.0, 0.5, 0.5271], ["N", 0.1667, 0.8333, 0.5271], ["N", 0.0, 0.0, 0.5271], ["N", 0.1667, 0.3333, 0.5271], ["N", 0.3333, 0.6667, 0.5271], ["N", 0.3333, 0.1667, 0.5271], ["N", 0.5, 0.5, 0.5271], ["N", 0.6667, 0.8333, 0.5271], ["N", 0.5, 0.0, 0.5271], ["N", 0.6667, 0.3333, 0.5271], ["N", 0.8333, 0.6667, 0.5271], ["N", 0.8333, 0.1667, 0.5271], ["Ga", 0.0, 0.5, 0.4855], ["Ga", 0.1667, 0.8333, 0.4855], ["Ga", 0.0, 0.0, 0.4855], ["Ga", 0.1667, 0.3333, 0.4855], ["Ga", 0.3333, 0.6667, 0.4855], ["Ga", 0.3333, 0.1667, 0.4855], ["Ga", 0.5, 0.5, 0.4855], ["Ga", 0.6667, 0.8333, 0.4855], ["Ga", 0.5, 0.0, 0.4855], ["Ga", 0.6667, 0.3333, 0.4855], ["Ga", 0.8333, 0.6667, 0.4855], ["Ga", 0.8333, 0.1667, 0.4855], ["N", 0.1667, 0.6667, 0.4719], ["N", 0.3333, 1.0, 0.4719], ["N", 0.1667, 0.1667, 0.4719], ["N", 0.3333, 0.5, 0.4719], ["N", 0.5, 0.8333, 0.4719], ["N", 0.5, 0.3333, 0.4719], ["N", 0.6667, 0.6667, 0.4719], ["N", 0.8333, 1.0, 0.4719], ["N", 0.6667, 0.1667, 0.4719], ["N", 0.8333, 0.5, 0.4719], ["N", 0.0, 0.8333, 0.4719], ["N", 1.0, 0.3333, 0.4719], ["Ga", 0.1667, 0.6667, 0.4304], ["Ga", 0.3333, 1.0, 0.4304], ["Ga", 0.1667, 0.1667, 0.4304], ["Ga", 0.3333, 0.5, 0.4304], ["Ga", 0.5, 0.8333, 0.4304], ["Ga", 0.5, 0.3333, 0.4304], ["Ga", 0.6667, 0.6667, 0.4304], ["Ga", 0.8333, 1.0, 0.4304], ["Ga", 0.6667, 0.1667, 0.4304], ["Ga", 0.8333, 0.5, 0.4304], ["Ga", 0.0, 0.8333, 0.4304], ["Ga", 1.0, 0.3333, 0.4304], ["N", 0.0, 0.5, 0.4168], ["N", 0.1667, 0.8333, 0.4168], ["N", 0.0, 0.0, 0.4168], ["N", 0.1667, 0.3333, 0.4168], ["N", 0.3333, 0.6667, 0.4168], ["N", 0.3333, 0.1667, 0.4168], ["N", 0.5, 0.5, 0.4168], ["N", 0.6667, 0.8333, 0.4168], ["N", 0.5, 0.0, 0.4168], ["N", 0.6667, 0.3333, 0.4168], ["N", 0.8333, 0.6667, 0.4168], ["N", 0.8333, 0.1667, 0.4168], ["Ga", 0.0, 0.5, 0.3752], ["Ga", 0.1667, 0.8333, 0.3752], ["Ga", 0.0, 0.0, 0.3752], ["Ga", 0.1667, 0.3333, 0.3752], ["Ga", 0.3333, 0.6667, 0.3752], ["Ga", 0.3333, 0.1667, 0.3752], ["Ga", 0.5, 0.5, 0.3752], ["Ga", 0.6667, 0.8333, 0.3752], ["Ga", 0.5, 0.0, 0.3752], ["Ga", 0.6667, 0.3333, 0.3752], ["Ga", 0.8333, 0.6667, 0.3752], ["Ga", 0.8333, 0.1667, 0.3752], ["N", 0.1667, 0.6667, 0.3616], ["N", 0.3333, 1.0, 0.3616], ["N", 0.1667, 0.1667, 0.3616], ["N", 0.3333, 0.5, 0.3616], ["N", 0.5, 0.8333, 0.3616], ["N", 0.5, 0.3333, 0.3616], ["N", 0.6667, 0.6667, 0.3616], ["N", 0.8333, 1.0, 0.3616], ["N", 0.6667, 0.1667, 0.3616], ["N", 0.8333, 0.5, 0.3616], ["N", 0.0, 0.8333, 0.3616], ["N", 1.0, 0.3333, 0.3616], ["H", 0.3333, 1.0, 0.34], ["H", 0.1667, 0.1667, 0.34], ["H", 0.3333, 0.5, 0.34], ["H", 0.5, 0.8333, 0.34], ["H", 0.6667, 0.6667, 0.34], ["H", 0.6667, 0.1667, 0.34], ["H", 0.8333, 0.5, 0.34], ["H", 0.0, 0.8333, 0.34], ["H", 1.0, 0.3333, 0.34], ["Ga", 0.9978, 0.497, 0.0013], ["Ga", 0.1665, 0.832, 0.999], ["Ga", 0.0, 0.0002, 0.9982], ["Ga", 0.1655, 0.3309, 0.9996], ["Ga", 0.3337, 0.663, 0.0015], ["Ga", 0.3349, 0.1655, 0.9976], ["Ga", 0.496, 0.4942, 0.0015], ["Ga", 0.6669, 0.829, 0.0034], ["Ga", 0.5036, 0.9969, 0.0009], ["Ga", 0.6652, 0.3321, 0.0022], ["Ga", 0.8325, 0.6669, 0.9999], ["Ga", 0.8326, 0.1663, 0.9996], ["N", 0.1666, 0.6647, 0.0129], ["N", 0.3348, 0.9982, 0.0122], ["N", 0.1686, 0.1647, 0.0125], ["N", 0.3326, 0.4978, 0.0143], ["N", 0.4994, 0.828, 0.0152], ["N", 0.4973, 0.3293, 0.014], ["N", 0.6653, 0.6625, 0.0149], ["N", 0.8319, 0.9994, 0.0132], ["N", 0.6657, 0.1641, 0.0145], ["N", 0.8343, 0.5029, 0.0143], ["N", 0.0005, 0.8328, 0.0128], ["N", 0.9996, 0.3313, 0.0143], ["Ga", 0.1665, 0.6666, 0.0549], ["Ga", 0.3335, 0.0003, 0.0543], ["Ga", 0.1673, 0.1665, 0.0542], ["Ga", 0.3329, 0.4995, 0.0554], ["Ga", 0.4997, 0.8328, 0.056], ["Ga", 0.499, 0.3321, 0.0552], ["Ga", 0.6667, 0.6657, 0.0558], ["Ga", 0.8341, 0.001, 0.055], ["Ga", 0.6669, 0.1661, 0.0554], ["Ga", 0.8337, 0.5011, 0.0554], ["Ga", 0.0, 0.8335, 0.0544], ["Ga", 0.0002, 0.3329, 0.0552], ["N", 0.0, 0.5, 0.0687], ["N", 0.1667, 0.8333, 0.0687], ["N", 0.0, 0.0, 0.0687], ["N", 0.1667, 0.3333, 0.0687], ["N", 0.3333, 0.6667, 0.0687], ["N", 0.3333, 0.1667, 0.0687], ["N", 0.5, 0.5, 0.0687], ["N", 0.6667, 0.8333, 0.0687], ["N", 0.5, 0.0, 0.0687], ["N", 0.6667, 0.3333, 0.0687], ["N", 0.8333, 0.6667, 0.0687], ["N", 0.8333, 0.1667, 0.0687], ["Ga", 0.0, 0.5, 0.1103], ["Ga", 0.1667, 0.8333, 0.1103], ["Ga", 0.0, 0.0, 0.1103], ["Ga", 0.1667, 0.3333, 0.1103], ["Ga", 0.3333, 0.6667, 0.1103], ["Ga", 0.3333, 0.1667, 0.1103], ["Ga", 0.5, 0.5, 0.1103], ["Ga", 0.6667, 0.8333, 0.1103], ["Ga", 0.5, 0.0, 0.1103], ["Ga", 0.6667, 0.3333, 0.1103], ["Ga", 0.8333, 0.6667, 0.1103], ["Ga", 0.8333, 0.1667, 0.1103], ["N", 0.1667, 0.6667, 0.1239], ["N", 0.3333, 1.0, 0.1239], ["N", 0.1667, 0.1667, 0.1239], ["N", 0.3333, 0.5, 0.1239], ["N", 0.5, 0.8333, 0.1239], ["N", 0.5, 0.3333, 0.1239], ["N", 0.6667, 0.6667, 0.1239], ["N", 0.8333, 1.0, 0.1239], ["N", 0.6667, 0.1667, 0.1239], ["N", 0.8333, 0.5, 0.1239], ["N", 0.0, 0.8333, 0.1239], ["N", 1.0, 0.3333, 0.1239], ["Ga", 0.1667, 0.6667, 0.1655], ["Ga", 0.3333, 1.0, 0.1655], ["Ga", 0.1667, 0.1667, 0.1655], ["Ga", 0.3333, 0.5, 0.1655], ["Ga", 0.5, 0.8333, 0.1655], ["Ga", 0.5, 0.3333, 0.1655], ["Ga", 0.6667, 0.6667, 0.1655], ["Ga", 0.8333, 1.0, 0.1655], ["Ga", 0.6667, 0.1667, 0.1655], ["Ga", 0.8333, 0.5, 0.1655], ["Ga", 0.0, 0.8333, 0.1655], ["Ga", 1.0, 0.3333, 0.1655], ["N", 0.0, 0.5, 0.1791], ["N", 0.1667, 0.8333, 0.1791], ["N", 0.0, 0.0, 0.1791], ["N", 0.1667, 0.3333, 0.1791], ["N", 0.3333, 0.6667, 0.1791], ["N", 0.3333, 0.1667, 0.1791], ["N", 0.5, 0.5, 0.1791], ["N", 0.6667, 0.8333, 0.1791], ["N", 0.5, 0.0, 0.1791], ["N", 0.6667, 0.3333, 0.1791], ["N", 0.8333, 0.6667, 0.1791], ["N", 0.8333, 0.1667, 0.1791], ["Ga", 0.0, 0.5, 0.2206], ["Ga", 0.1667, 0.8333, 0.2206], ["Ga", 0.0, 0.0, 0.2206], ["Ga", 0.1667, 0.3333, 0.2206], ["Ga", 0.3333, 0.6667, 0.2206], ["Ga", 0.3333, 0.1667, 0.2206], ["Ga", 0.5, 0.5, 0.2206], ["Ga", 0.6667, 0.8333, 0.2206], ["Ga", 0.5, 0.0, 0.2206], ["Ga", 0.6667, 0.3333, 0.2206], ["Ga", 0.8333, 0.6667, 0.2206], ["Ga", 0.8333, 0.1667, 0.2206], ["N", 0.1667, 0.6667, 0.2342], ["N", 0.3333, 1.0, 0.2342], ["N", 0.1667, 0.1667, 0.2342], ["N", 0.3333, 0.5, 0.2342], ["N", 0.5, 0.8333, 0.2342], ["N", 0.5, 0.3333, 0.2342], ["N", 0.6667, 0.6667, 0.2342], ["N", 0.8333, 1.0, 0.2342], ["N", 0.6667, 0.1667, 0.2342], ["N", 0.8333, 0.5, 0.2342], ["N", 0.0, 0.8333, 0.2342], ["N", 1.0, 0.3333, 0.2342], ["H", 0.3333, 1.0, 0.2559], ["H", 0.1667, 0.1667, 0.2559], ["H", 0.3333, 0.5, 0.2559], ["H", 0.5, 0.8333, 0.2559], ["H", 0.6667, 0.6667, 0.2559], ["H", 0.6667, 0.1667, 0.2559], ["H", 0.8333, 0.5, 0.2559], ["H", 0.0, 0.8333, 0.2559], ["H", 1.0, 0.3333, 0.2559], ["O", 0.4461, 0.0714, 0.846], ["O", 0.5088, 0.5022, 0.9623], ["O", 0.2557, 0.9331, 0.7483], ["Si", 0.7902, 0.001, 0.8109], ["La", 0.8928, 0.8923, 0.9225], ["Si", 0.5051, 0.8181, 0.951], ["O", 0.2589, 0.8264, 0.8617], ["O", 0.7533, 0.5417, 0.7535], ["Si", 0.8443, 0.5433, 0.7243], ["O", 0.2894, 0.6926, 0.6325], ["O", 0.5427, 0.2719, 0.9147], ["O", 0.2721, 0.1768, 0.8259], ["La", 0.3511, 0.3398, 0.7248], ["La", 0.1755, 0.0104, 0.8602], ["O", 0.1726, 0.3957, 0.8325], ["O", 0.259, 0.4474, 0.8873], ["O", 0.5157, 0.9951, 0.6385], ["Si", 0.0409, 0.2114, 0.7141], ["O", 0.4664, 0.7646, 0.769], ["O", 0.5327, 0.962, 0.9639], ["O", 0.6595, 0.2789, 0.8144], ["O", 0.299, 0.1962, 0.9025], ["O", 0.0556, 0.0286, 0.6358], ["O", 0.8297, 0.9034, 0.6951], ["Si", 0.4113, 0.9091, 0.8465], ["O", 0.7356, 0.6275, 0.806], ["O", 0.3574, 0.6836, 0.9607], ["La", 0.4618, 0.4286, 0.8896], ["La", 0.1245, 0.7007, 0.7793], ["La", 0.0491, 0.8811, 0.7168], ["O", 0.0087, 0.6233, 0.7348], ["O", 0.7671, 0.3796, 0.7159], ["O", 0.4302, 0.3336, 0.6755], ["Si", 0.1903, 0.8565, 0.928], ["O", 0.9743, 0.4768, 0.9613], ["O", 0.1788, 0.3634, 0.962], ["Si", 0.6666, 0.2468, 0.9024], ["Si", 0.0123, 0.9226, 0.7958], ["La", 0.6886, 0.6863, 0.6693], ["O", 0.8196, 0.7055, 0.6342], ["O", 0.1588, 0.8153, 0.9604], ["O", 0.9788, 0.9989, 0.9605], ["Si", 0.26, 0.199, 0.7929], ["Si", 0.7723, 0.6688, 0.7738], ["La", 0.2729, 0.621, 0.7045], ["O", 0.634, 0.8987, 0.7284], ["O", 0.1966, 0.5417, 0.784], ["O", 0.6364, 0.862, 0.814], ["O", 0.5227, 0.8222, 0.9167], ["O", 0.8166, 0.3437, 0.9174], ["O", 0.3248, 0.1207, 0.6326], ["O", 0.6907, 0.2688, 0.8685], ["O", 0.5392, 0.0986, 0.7602], ["Si", 0.187, 0.9949, 0.6466], ["Si", 0.5736, 0.9084, 0.6569], ["O", 0.356, 0.1763, 0.959], ["O", 0.8201, 0.0872, 0.8409], ["Si", 0.8997, 0.104, 0.8701], ["O", 0.309, 0.4727, 0.6788], ["O", 0.2101, 0.3055, 0.6352], ["O", 0.9914, 0.0319, 0.8752], ["O", 0.3703, 0.1988, 0.7697], ["Si", 0.6056, 0.9535, 0.8955], ["Si", 0.1351, 0.4111, 0.8646], ["O", 0.8937, 0.9361, 0.8129], ["Si", 0.7577, 0.9908, 0.7058], ["Si", 0.2621, 0.4739, 0.8035], ["Si", 0.3972, 0.0874, 0.749], ["La", 0.5835, 0.2258, 0.6772], ["O", 0.4146, 0.6038, 0.815], ["O", 0.7726, 0.0073, 0.8935], ["O", 0.6605, 0.8589, 0.6358], ["O", 0.6918, 0.7447, 0.7613], ["O", 0.3898, 0.833, 0.8162], ["O", 0.5285, 0.9011, 0.8653], ["Si", 0.6424, 0.6344, 0.9494], ["Si", 0.4811, 0.7632, 0.803], ["O", 0.0876, 0.891, 0.9103], ["O", 0.6924, 0.3405, 0.9642], ["O", 0.426, 0.1716, 0.7189], ["O", 0.1555, 0.705, 0.679], ["O", 0.6605, 0.3276, 0.6372], ["O", 0.109, 0.0738, 0.7817], ["Si", 0.1227, 0.691, 0.8769], ["O", 0.8079, 0.1025, 0.7858], ["O", 0.1197, 0.1303, 0.7252], ["O", 0.3437, 0.9931, 0.9214], ["O", 0.1361, 0.3716, 0.7233], ["O", 0.6857, 0.0344, 0.6796], ["O", 0.5338, 0.3559, 0.8523], ["O", 0.8728, 0.138, 0.7213], ["O", 0.8354, 0.2011, 0.9613], ["Si", 0.5679, 0.7515, 0.7451], ["O", 0.9941, 0.2722, 0.8765], ["O", 0.9405, 0.8017, 0.7703], ["O", 0.014, 0.559, 0.6326], ["O", 0.8335, 0.6509, 0.7023], ["O", 0.1851, 0.9872, 0.6795], ["O", 0.1042, 0.5408, 0.8678], ["La", 0.8228, 0.5281, 0.834], ["O", 0.2808, 0.3552, 0.7864], ["Si", 0.3609, 0.4038, 0.6559], ["Si", 0.3782, 0.1549, 0.9265], ["La", 0.1661, 0.4922, 0.9322], ["O", 0.9877, 0.6953, 0.8681], ["O", 0.1571, 0.8425, 0.6321], ["Si", 0.0521, 0.1746, 0.6467], ["O", 0.4815, 0.7795, 0.6774], ["O", 0.0947, 0.8688, 0.8154], ["O", 0.1745, 0.7154, 0.9106], ["O", 0.046, 0.1949, 0.6793], ["O", 0.6446, 0.6377, 0.9154], ["O", 0.797, 0.6784, 0.9612], ["O", 0.6316, 0.7825, 0.9613], ["La", 0.7586, 0.267, 0.7691], ["Si", 0.5722, 0.238, 0.8428], ["O", 0.4792, 0.511, 0.6341], ["Si", 0.8255, 0.3366, 0.9523], ["Si", 0.152, 0.6903, 0.6456], ["O", 0.6045, 0.0846, 0.9087], ["O", 0.9321, 0.5177, 0.7977], ["O", 0.9303, 0.1772, 0.6299], ["O", 0.4751, 0.611, 0.7271]]}, "definitions": "The barrier for holes is the channel's valence edge less the insulator's, and that for electrons is the insulator's conduction edge less the channel's. By our own rule, the glass's valence edge passes over one filled level for every 20 anions, which in oxides usually puts it 0.2 to 0.7 eV under the highest, and with nitrogen can put it further. Its conduction edge passes over up to as many empty levels that are spread over fewer than ten atoms.", "run_times": ["r²SCAN and HSE06 on the channel's crystal (4 atoms): 11 s on 16 vCPUs (Intel Xeon).", "melt, quench and vibrations of the glass with PET-MAD, 6 runs (114 atoms): 1,766 to 1,977 s each on 4 vCPUs (AMD EPYC).", "r²SCAN relaxation of the glass in the DFT code, 6 runs (114 atoms): 134 to 541 s each on 16 vCPUs (AMD EPYC, Intel Xeon).", "levels of the glass in the DFT code, once with HSE06 and twice with dielectric-dependent PBE0, 6 runs (114 atoms): 305 to 503 s each on 16 vCPUs (AMD EPYC, Intel Xeon).", "melt and quench of the insulator on the channel with PET-MAD, 10 runs (291 atoms): 707 to 1,749 s each on 16 vCPUs (AMD EPYC, Intel Xeon).", "r²SCAN relaxation of the stack in the DFT code, 10 runs (381 atoms): 440 to 831 s each on 16 vCPUs (AMD EPYC, Intel Xeon)."]}